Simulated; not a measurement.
{"formula": "Zn3Al2S6", "space_group": "R3", "property": "dielectric response", "method": {"name": "r²SCAN perturbation theory, at 0 K", "program": "dft", "known_error": "In our tests against measurements, in r²SCAN, electronic permittivities of main-group and closed-shell compounds were typically 4% too high (65 crystals), and static ones under 20 were 4% off (85, mostly measured at room temperature)."}, "notes": ["The indices and the reflectance, at normal incidence, hold well below the gap and above the vibrations, and the polarisability is by Clausius and Mossotti's relation. A single permittivity is a mean over directions, and the single index and the reflectance follow from the mean electronic permittivity. The principal indices are listed lowest first, and the birefringence is their spread.", "Tensors have x along a and y in the plane of a and b, and a Born tensor is that of the atom at its site's listed position, with a row for each direction of the field. An element's sites are numbered in the structure's order.", "The listed frequencies are harmonic, at Γ and transverse, with each degenerate set given once. Stability away from Γ wasn't calculated.", "The static permittivity is for a cell that keeps its shape, so it leaves out any part from a piezoelectric strain.", "The remaining notes are on the crystal's structure and ground state.", "The gap in r²SCAN is typically 20 to 30% too narrow, by our tests."], "caution": "Some of these results are doubtful; see the notes after them.", "values": {"static_permittivity": 7.96, "electronic_permittivity": 4.91, "ionic_permittivity": 3.05, "refractive_index": 2.22, "principal_refractive_indices": [2.209, 2.209, 2.231], "birefringence": 0.022, "reflectance_below_the_gap": 0.143, "electronic_polarisability_Å3_per_formula_unit": 30.8, "static_permittivity_tensor": [[7.74, 0, 0], [0, 7.74, 0], [0, 0, 8.4]], "electronic_permittivity_tensor": [[4.88, 0, 0], [0, 4.88, 0], [0, 0, 4.98]], "born_charges_e": [{"site": "Zn", "mean": 1.95, "tensor": [[1.95, -0.04, 0.22], [-0.05, 1.96, 0.01], [0.21, -0.17, 1.94]]}, {"site": "Al1", "mean": 2.61, "tensor": [[2.5, 0.38, 0], [-0.38, 2.5, 0], [0, 0, 2.82]]}, {"site": "Al2", "mean": 2.61, "tensor": [[2.54, -0.39, 0], [0.39, 2.54, 0], [0, 0, 2.75]]}, {"site": "S1", "mean": -2.01, "tensor": [[-1.87, -0.01, 0], [0.01, -1.87, 0], [0, 0, -2.27]]}, {"site": "S2", "mean": -2.02, "tensor": [[-1.96, 0.03, 0], [-0.03, -1.96, 0], [0, 0, -2.14]]}, {"site": "S3", "mean": -1.71, "tensor": [[-1.98, -0.04, 0], [0.04, -1.98, 0], [0, 0, -1.19]]}, {"site": "S4", "mean": -1.78, "tensor": [[-1.05, 0.01, -0.28], [-0.01, -2.34, -0.09], [-0.38, -0.02, -1.94]]}], "infrared_active_frequencies_cm-1": [82, 97, 110, 116, 121, 177, 194, 220, 230, 261, 277, 286, 308, 343, 355, 368, 417, 425, 430, 441], "permittivity_that_each_adds": [0.03, 0.25, 0.17, 0.05, 0.05, 0.05, 0.04, 0.01, 0.35, 0.57, 0.28, 0.05, 0.0, 0.09, 0.1, 0.01, 0.03, 0.34, 0.23, 0.36], "other_optical_frequencies_cm-1": [], "highest_polar_longitudinal_frequency_cm-1": 482}, "structure": {"cell": {"a": 6.558, "c": 18.353}, "sites": [["Zn", "9b", 0.005, 0.3172, 0], ["Al", "3a", 0, 0, 0.1653], ["Al", "3a", 0, 0, 0.5019], ["S", "3a", 0, 0, 0.2898], ["S", "3a", 0, 0, 0.6268], ["S", "3a", 0, 0, 0.9505], ["S", "9b", 0.0148, 0.3352, 0.1276]], "relaxed_in": "r²SCAN", "starting_structure": "a calculated one from the Materials Project"}, "ground_state": {"method": "r²SCAN", "program": "dft", "energy_above_hull_meV_per_atom": 25, "magnetic_order": "none"}, "notes_on_the_results": {"notes": ["The k-mesh may be coarse for the vibrations. It wasn't refined further, since a small error in their forces would change the static permittivity by under 4%.", "Of the 3.05 that the ions add to the mean permittivity, 0.57 comes from the vibration at 261 cm⁻¹ (kinetic energy 77% S and 20% Zn), 0.36 from that at 441 cm⁻¹ (52% Al and 48% S) and 0.35 from that at 230 cm⁻¹ (52% S and 42% Zn). The lowest vibration that adds 0.1 or more is at 97 cm⁻¹ (54% Zn, 36% S and 11% Al), and adds 0.25. The polar vibrations' mean frequency, weighted by what each adds and taken over inverse squares, is 199 cm⁻¹. That leaves out those under 97 cm⁻¹, which together add only 0.03.", "The lowest optical vibration's kinetic energy is 51% Zn, 36% S and 13% Al, and the highest one's 52% Al and 48% S."]}, "run_times": {"this_property": ["r²SCAN DFPT Γ-point phonons, permittivity and Born charges with their ground state (11 atoms, 50 k-points, further k-points of its own for the field's response): 38 s on 16 vCPUs (Intel Xeon)."]}}